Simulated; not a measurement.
{"formula": "Ba2InAlO5", "space_group": "P6_3/mmc", "property": "Seebeck coefficient against doping and temperature", "of": {"carriers": "electrons"}, "method": {"name": "Boltzmann equation at a constant relaxation time, on r²SCAN's bands with spin–orbit coupling", "program": "The DFT code and BoltzTraP2 26.3.1", "known_error": "In our only tests with gaps over 1 eV in r²SCAN, on three oxides and TiCoSb, whose gaps reach 2.2 eV, it fell short of all 14 measured coefficients, typically by a third."}, "notes": ["BoltzTraP2 interpolated the bands from 53 k-points that symmetry leaves distinct, and misses further points near the edges by about 2 meV.", "Each mass is that of one parabolic band with as many electrons and the same conductivity or Seebeck coefficient.", "The values without an axis are for grains of all orientations side by side.", "While one sign of carrier conducts, the coefficient depends on how the relaxation time changes with energy, and not on its length. The second set of values has scattering in proportion to the density of states, which in doped crystals missed measurements by more, nearly always falling short, and sometimes had the wrong sign.", "The highest power factor is sought among the dopings of 10¹⁷ to 10²¹ per cm³ that give the coefficient the carriers' own sign, and leave the Fermi level within 0.5 eV of the gap.", "Doping only moves the Fermi level in the static crystal's bands, which is crude at 10²¹ per cm³. Phonon drag and polarons are left out, and whether the crystal can be so doped or so heated isn't calculated.", "The remaining notes are on the crystal's structure and ground state.", "A real form can lie above another if it is made at high pressure or temperature. DFT can also misrank two forms, as r²SCAN puts rutile above anatase, and hcp Co above bcc.", "The gap of an oxide of Zn, Cd, In or tetravalent Sn in r²SCAN is often half the real one."], "caution": "Some of these results are doubtful; see the notes after them.", "values": {"net_doping_per_cm3": [1e+18, 1e+19, 1e+20, 1e+21], "seebeck_coefficient_microvolt_per_K": {"300 K": [-396, -208, -68, null], "600 K": [-490, -295, -120, null], "900 K": [-542, -345, -159, -23]}, "seebeck_coefficient_with_scattering_by_density_of_states_microvolt_per_K": {"300 K": [-340, -158, -38, null], "600 K": [-433, -240, -73, null], "900 K": [-483, -287, -104, 23]}, "seebeck_coefficient_by_axis_microvolt_per_K": {"a": {"300 K": [-395, -206, -70, null], "600 K": [-491, -296, -126, null], "900 K": [-548, -351, -169, -32]}, "c": {"300 K": [-398, -211, -63, null], "600 K": [-488, -292, -109, null], "900 K": [-529, -331, -138, 29]}}, "conductivity_over_relaxation_time_1e18_per_ohm_m_s": {"300 K": [0.058, 0.57, 5.3, null], "600 K": [0.054, 0.53, 4.9, null], "900 K": [0.048, 0.48, 4.4, 20]}, "conductivity_over_relaxation_time_by_axis_1e18_per_ohm_m_s": {"a": {"300 K": [0.058, 0.57, 5.2, null], "600 K": [0.054, 0.53, 5.0, null], "900 K": [0.049, 0.49, 4.6, 26]}, "c": {"300 K": [0.056, 0.55, 5.4, null], "600 K": [0.053, 0.53, 4.8, null], "900 K": [0.046, 0.46, 4.1, 8.9]}}, "fermi_level_above_the_conduction_band_bottom_eV": {"300 K": [-0.05, 0.02, 0.15, null], "600 K": [-0.17, -0.04, 0.13, null], "900 K": [-0.3, -0.12, 0.1, 0.49]}, "conductivity_mass_in_electron_masses": {"300 K": [0.49, 0.5, 0.53, null], "600 K": [0.53, 0.53, 0.57, null], "900 K": [0.58, 0.59, 0.64, 1.4]}, "seebeck_mass_in_electron_masses": {"300 K": [0.47, 0.48, 0.5, null], "600 K": [0.49, 0.49, 0.49, null], "900 K": [0.48, 0.48, 0.48, 0.25]}, "highest_power_factor_over_relaxation_time_1e10_W_per_m_K2_s": {"300 K": 2.9, "600 K": 7.4, "900 K": 11}, "doping_at_that_power_factor_per_cm3": {"300 K": 4e+19, "600 K": 7e+19, "900 K": 1e+20}, "seebeck_coefficient_at_that_power_factor_microvolt_per_K": {"300 K": -118, "600 K": -149, "900 K": -162}, "gap_of_these_bands_eV": 2.46}, "structure": {"cell": {"a": 5.86, "c": 19.765}, "sites": [["Ba", "2a", 0, 0, 0], ["Ba", "2c", "1/3", "2/3", 0.25], ["Ba", "4f", "1/3", "2/3", 0.6057], ["In", "4f", "1/3", "2/3", 0.0667], ["Al", "4e", 0, 0, 0.1631], ["O", "2b", 0, 0, 0.25], ["O", "6g", 0.5, 0, 0], ["O", "12k", 0.1633, 0.3266, 0.1338]], "relaxed_in": "r²SCAN", "starting_structure": "a measured one from the Crystallography Open Database"}, "ground_state": {"method": "r²SCAN", "program": "dft", "energy_above_hull_meV_per_atom": 18, "magnetic_order": "none"}, "notes_on_the_results": {"notes": ["The bands have a gap of 2.46 eV, against a gap of 2.48 eV without spin–orbit coupling.", "Within 0.3 eV of their bottom, the conduction bands have minima at Γ (one valley).", "A null Seebeck coefficient at one doping is where the Fermi level would lie over 0.5 eV beyond the gap, which wasn't calculated.", "The remaining notes are on the crystal's structure and ground state.", "The crystal lies 18 meV per atom above another structure of this formula, one built by analogy with a form of Ba₂InGaO₅, in space group Imma."]}, "run_times": {"this_property": ["r²SCAN+SOC single point with band energies, 3 runs (36 atoms, 32 k-points): from 28 s (bands at 13 k-points) to 58 s (bands at 48 k-points) on 16 vCPUs (AMD EPYC), summing to 1.9 min.", "BoltzTraP2, band interpolation and Boltzmann transport (36 atoms, 26 bands, 53 irreducible k-points): 3 s on 4 vCPUs (AMD EPYC).", "BoltzTraP2, band interpolation and search for valleys (36 atoms, 26 bands, 53 irreducible k-points): 2 s on 4 vCPUs (AMD EPYC).", "Together these used 31 vCPU-minutes."]}}